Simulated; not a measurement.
{"material": "amorphous Co₇₁Ta₁₈Si₁₁", "nominal_atomic_percent": {"Co": 71.0, "Si": 11.0, "Ta": 18.0}, "how_its_cells_were_made": "The learned potential PET-OMat-S 1.0 cooled 4 melts of about 100 atoms (starting temperature 2100 to 2400 K) at 24 to 26 K/ps, with its pressure corrected to DFT's, to 45% of their starting temperature, and then to 300 K in a few ps. VASP, in r²SCAN at one k-point, with collinear spin from a ferromagnetic start, then relaxed each glass's atoms and volume at 0 K. So fast a quench leaves more disorder than a real glass has, and the composition may really crystallise or unmix.", "cell": "Number 4 of 4. One cell's values scatter about the glass's.", "atoms_in_the_cell": {"Co": 72, "Si": 11, "Ta": 18}, "structure": {"method": "A learned potential's quench, relaxed in r²SCAN by VASP.", "cubic_cell_side_angstrom": 10.682, "positions_angstrom": {"Co": [[9.09, 8.8, 5.81], [2.12, 5.94, 10.3], [8.71, 5.66, 0.09], [10.68, 5.97, 4.22], [10.21, 9.86, 3.37], [2.68, 9.51, 7.82], [1.25, 0.43, 4.85], [6.02, 7.48, 9.19], [3.2, 10.01, 1.11], [4.66, 7.68, 4.83], [4.32, 9.24, 9.5], [4.84, 0.63, 8.28], [7.27, 10.02, 1.02], [4.88, 8.98, 7.06], [4.25, 5.08, 9.02], [7.67, 5.75, 8.06], [7.02, 3.88, 1.0], [0.21, 3.09, 8.2], [7.06, 1.86, 8.09], [1.94, 2.8, 6.22], [0.41, 5.52, 1.58], [1.12, 0.89, 7.45], [8.8, 7.71, 3.88], [9.97, 5.6, 8.3], [4.29, 5.49, 4.59], [6.09, 4.03, 7.91], [9.37, 3.23, 1.2], [6.9, 8.26, 5.45], [1.12, 7.49, 8.32], [9.88, 1.76, 3.64], [1.81, 9.26, 2.98], [1.1, 3.11, 1.25], [9.75, 0.19, 5.58], [4.19, 6.95, 0.05], [2.52, 3.48, 10.09], [5.38, 10.61, 2.38], [2.23, 8.52, 10.14], [3.51, 7.26, 8.46], [9.2, 9.82, 10.24], [9.12, 3.97, 4.68], [8.67, 3.71, 7.02], [7.93, 1.31, 10.33], [9.27, 0.59, 1.61], [6.94, 1.54, 1.66], [8.05, 1.92, 5.5], [6.51, 6.49, 1.22], [0.63, 8.29, 4.72], [3.13, 1.92, 1.09], [6.44, 8.37, 2.91], [7.8, 2.94, 3.17], [4.59, 4.7, 0.73], [2.84, 9.22, 5.19], [0.13, 7.62, 2.5], [5.45, 2.27, 6.52], [2.6, 7.11, 6.25], [0.62, 9.33, 6.73], [4.54, 6.7, 2.48], [3.41, 0.64, 3.49], [0.11, 4.63, 6.19], [5.27, 9.91, 4.68], [4.05, 4.4, 6.56], [0.58, 9.58, 0.83], [2.38, 6.92, 3.76], [5.76, 4.54, 2.95], [6.6, 6.39, 4.08], [4.94, 2.58, 2.07], [3.44, 2.68, 8.07], [1.87, 2.6, 3.75], [3.93, 3.11, 4.53], [8.9, 8.62, 1.74], [5.18, 0.46, 0.17], [8.5, 6.12, 5.8]], "Si": [[0.21, 4.44, 10.19], [6.41, 5.28, 9.94], [0.08, 3.9, 3.15], [5.41, 8.73, 0.8], [2.25, 7.38, 1.48], [2.1, 4.82, 5.03], [10.39, 2.34, 5.98], [3.99, 8.93, 3.05], [10.66, 6.92, 6.46], [7.86, 7.84, 10.52], [0.46, 9.71, 9.05]], "Ta": [[8.45, 3.54, 9.41], [7.81, 10.37, 3.66], [1.94, 5.04, 7.92], [5.55, 6.52, 6.91], [2.72, 0.69, 9.63], [6.81, 10.61, 6.46], [6.76, 9.98, 9.23], [9.19, 0.7, 7.98], [1.18, 0.84, 2.2], [10.53, 7.3, 10.5], [2.83, 4.65, 2.42], [3.58, 0.75, 6.1], [6.66, 4.23, 5.39], [10.61, 1.52, 10.23], [5.33, 2.68, 9.96], [8.55, 5.49, 2.66], [8.79, 8.07, 8.06], [5.82, 1.66, 4.2]]}}, "density": {"method": "The volume that VASP's r²SCAN gave after the learned potential's quench.", "known_error": "Against 31 measured amorphous metals it was 3% high on average, and its root-mean-square error in a change was 9%.", "g_per_cm3": 10.6}}